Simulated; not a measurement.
{"formula": "Ba2Ga3Al", "space_group": "Fmmm", "property": "electric field gradients and quadrupole couplings", "method": {"name": "r²SCAN", "program": "dft", "known_error": "In our tests on 74 crystals, 83 quadrupole couplings of various elements lay typically 10% from the measured ones, and within 25% four times in five, though small ones can be far off."}, "notes": ["The gradients are for atoms at rest. Vzz is the tensor's principal value of largest size. A coupling is the size of eQVzz/h, for the isotope's tabulated quadrupole moment Q (Stone, IAEA, INDC(NDS)-0833, 2021). A site's number counts its element's sites in the structure's order."], "caution": "Some of these results are doubtful; see the notes after them.", "structure": {"cell": {"a": 8.879, "b": 10.338, "c": 15.399}, "sites": [["Ba", "8f", 0.25, 0.25, 0.25], ["Ba", "8h", 0, 0.2468, 0], ["Ga", "8i", 0, 0, 0.1658], ["Ga", "16n", 0.2486, 0, 0.0826], ["Al", "8i", 0, 0, 0.3336]], "relaxed_in": "r²SCAN", "starting_structure": "a calculated one from the Alexandria database"}, "values": {"sites": {"Ba1": {"Vzz_1e21_V_per_m2": -4.77, "asymmetry": 0.03, "isotope": "137Ba", "quadrupole_coupling_size_MHz": 27.2, "highest_NQR_line_MHz": 13.6}, "Ba2": {"Vzz_1e21_V_per_m2": -5.21, "asymmetry": 0.05, "isotope": "137Ba", "quadrupole_coupling_size_MHz": 29.7, "highest_NQR_line_MHz": 14.9}, "Ga1": {"Vzz_1e21_V_per_m2": 4.11, "asymmetry": 0.44, "isotope": "69Ga", "quadrupole_coupling_size_MHz": 17.0, "highest_NQR_line_MHz": 8.77}, "Ga2": {"Vzz_1e21_V_per_m2": 4.19, "asymmetry": 0.43, "isotope": "69Ga", "quadrupole_coupling_size_MHz": 17.3, "highest_NQR_line_MHz": 8.91}, "Al": {"Vzz_1e21_V_per_m2": 1.17, "asymmetry": 0.06, "Vzz_axis": "along b", "isotope": "27Al", "quadrupole_coupling_size_MHz": 4.13, "highest_NQR_line_MHz": 1.24}}}, "ground_state": {"method": "r²SCAN", "program": "dft", "energy_above_hull_meV_per_atom": 13, "magnetic_order": "none"}, "notes_on_the_results": {"notes": ["At Al, a coarser mesh of k-points changes the gradient by 5%.", "By Löwdin's projections, Al's p orbital along the axis of Vzz holds 0.75 electrons, and the two across it 0.71 each on average. These counts move charge from anions to cations, so they compare only between sites with like neighbours, and to about 0.03 electron. In our tests an imbalance of under 0.2 electron followed the gradient poorly.", "At Ba1, Ba2, Ga1 and Ga2, a coarser mesh of k-points may change the gradient by up to a quarter, or by 0.04 × 10²¹ V/m² where it is small."]}, "run_times": {"this_property": ["r²SCAN single point with electric field gradients, 2 runs (12 atoms): 11 s (288 k-points) and 17 s (600 k-points) on 16 vCPUs (AMD EPYC).", "r²SCAN single point (12 atoms, 288 k-points): 14 s on 16 vCPUs (AMD EPYC).", "Together these used 11 vCPU-minutes."]}}